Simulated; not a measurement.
{"formula": "RbSb", "space_group": "P2_12_12_1", "property": "the gap and the moments in a hybrid functional", "method": {"name": "a hybrid functional, starting from the crystal as relaxed in r²SCAN+rVV10", "program": "dft", "settings": {"hybrid": "r2SCANh"}, "run_in": "r²SCANh", "as_run": ["The DFT code calculated the crystal as relaxed in r²SCAN+rVV10, with no atom moved, in r²SCANh, which has 10% exact exchange at every range, with the rest of exchange and correlation from r²SCAN."], "in_general": "Bands and any moments are made self-consistent in the hybrid from the ground state's magnetic order, with atoms held and without spin–orbit coupling. The less a crystal screens, the more exact exchange it needs. In our tests against 125 nonmagnetic solids' measured gaps, HSE06 was mostly nearer where PBE0 gave under 5 eV, which averaged 0.5 too wide. PBE0 was nearer above. Beyond 6.5 eV both fell short. The DFT code gives the levels and the moments, and our own scripts find the band edges among them."}, "notes": ["The DFT code calculated the crystal as relaxed in r²SCAN+rVV10, with no atom moved, in r²SCANh, which has 10% exact exchange at every range, with the rest of exchange and correlation from r²SCAN."], "values": {"band_gap_by_r²SCANh_in_eV": 1.27}, "structure": {"cell": {"a": 7.188, "b": 7.288, "c": 12.781}, "sites": [["Rb", "4a", 0.0909, 0.101, 0.4177], ["Rb", "4a", 0.1756, 0.3388, 0.7844], ["Sb", "4a", 0.0891, 0.554, 0.533], ["Sb", "4a", 0.177, 0.1694, 0.1214]], "relaxed_in": "r²SCAN+rVV10", "starting_structure": "a measured one from the Crystallography Open Database"}, "notes_on_the_results": {"notes": ["Band gap (r²SCANh): 1.27 eV, direct, at Γ. r²SCAN+rVV10's own gap is 0.84 eV, and direct."]}, "run_times": {"this_calculation": ["r²SCANh single point (16 atoms, 24 k-points): 18 s on 32 vCPUs (AMD EPYC).", "r²SCANh single point with band energies (16 atoms, 24 k-points, bands at 2 k-points): 34 s on 32 vCPUs (AMD EPYC).", "Together these used 28 vCPU-minutes."]}}